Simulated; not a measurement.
{"formula": "Sr2AgHg", "space_group": "Amm2", "property": "electric field gradients and quadrupole couplings", "method": {"name": "r²SCAN", "program": "dft", "known_error": "These runs use's own PAW data, which differ from the ground state's."}, "notes": ["The gradients are for atoms at rest. Vzz is the tensor's principal value of largest size. A coupling is the size of eQVzz/h, for the isotope's tabulated quadrupole moment Q (Stone, IAEA, INDC(NDS)-0833, 2021). A site's number counts its element's sites in the structure's order.", "Spin–orbit coupling is left out, which can move the gradients at and beside Hg. In our tests it moved some heavy elements' by next to nothing, and Bi's in Bi₂Se₃ by over half.", "We haven't compared a gradient at Hg with measurement, so the known error doesn't cover it."], "caution": "Some of these results are doubtful; see the notes after them.", "structure": {"cell": {"a": 4.841, "b": 4.451, "c": 12.112}, "sites": [["Sr", "2a", 0, 0, 0], ["Sr", "2b", 0.5, 0, 0.2812], ["Ag", "2a", 0, 0, 0.7128], ["Hg", "2b", 0.5, 0, 0.5675]], "relaxed_in": "r²SCAN", "starting_structure": "a calculated one from the Alexandria database"}, "values": {"sites": {"Sr1": {"Vzz_1e21_V_per_m2": 1.56, "asymmetry": 0.1, "isotope": "87Sr", "quadrupole_coupling_size_MHz": 11.5, "highest_NQR_line_MHz": 1.92}, "Sr2": {"Vzz_1e21_V_per_m2": -0.43, "asymmetry": 0.16, "isotope": "87Sr", "quadrupole_coupling_size_MHz": 3.2, "highest_NQR_line_MHz": 0.533}, "Ag": {"Vzz_1e21_V_per_m2": 5.22, "asymmetry": 0.69}, "Hg": {"Vzz_1e21_V_per_m2": 9.91, "asymmetry": 0.32, "Vzz_axis": "along b", "isotope": "201Hg", "quadrupole_coupling_size_MHz": 92.7, "highest_NQR_line_MHz": 47.2}}}, "ground_state": {"method": "r²SCAN", "program": "dft", "energy_above_hull_meV_per_atom": 14, "magnetic_order": "none"}, "notes_on_the_results": {"notes": ["At Sr1, Sr2 and Ag, a coarser mesh of k-points may change the gradient by up to a quarter, or by 0.04 × 10²¹ V/m² where it is small.", "The remaining notes are on the crystal's structure and ground state.", "Learned potentials relaxed some other structures of this formula and put them higher, and DFT didn't calculate them, so one may still be lower."]}, "run_times": {"this_property": ["r²SCAN single point with electric field gradients (4 atoms, 8,400 k-points): 84 s on 16 vCPUs (Intel Xeon).", "r²SCAN single point with electric field gradients on a coarser k-mesh as a check (4 atoms, 3,300 k-points): 88 s on 4 vCPUs (Intel Xeon).", "Together these used 28 vCPU-minutes."]}}